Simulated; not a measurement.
{"formula": "Ba2SrTeO6", "space_group": "R-3", "property": "Seebeck coefficient against doping and temperature", "of": {"carriers": "electrons"}, "method": {"name": "Boltzmann equation at a constant relaxation time, on HSE06's bands with spin–orbit coupling, as our own script fitted them to its levels and r²SCAN's", "program": "The DFT code and BoltzTraP2 26.3.1"}, "notes": ["BoltzTraP2 interpolated the bands from 265 k-points that symmetry leaves distinct, and misses further points near the edges by about 1 meV.", "Each mass is that of one parabolic band with as many electrons and the same conductivity or Seebeck coefficient.", "The values without an axis are for grains of all orientations side by side.", "While one sign of carrier conducts, the coefficient depends on how the relaxation time changes with energy, and not on its length. The second set of values has scattering in proportion to the density of states, which in doped crystals missed measurements by more, nearly always falling short, and sometimes had the wrong sign.", "Doping only moves the Fermi level in the static crystal's bands, which is crude at 10²¹ per cm³. Phonon drag and polarons are left out, and whether the crystal can be so doped or so heated isn't calculated.", "The remaining notes are on the crystal's structure and ground state.", "The gap in r²SCAN is typically 20 to 30% too narrow, by our tests."], "caution": "Some of these results are doubtful; see the notes after them.", "values": {"net_doping_per_cm3": [1e+18, 1e+19, 1e+20, 1e+21], "seebeck_coefficient_microvolt_per_K": {"300 K": [-389, -200, -61, null], "600 K": [-479, -284, -114, null], "900 K": [-536, -339, -160, null]}, "seebeck_coefficient_with_scattering_by_density_of_states_microvolt_per_K": {"300 K": [-339, -157, -35, null], "600 K": [-428, -234, -72, null], "900 K": [-478, -282, -103, null]}, "seebeck_coefficient_by_axis_microvolt_per_K": {"a": {"300 K": [-389, -200, -61, null], "600 K": [-479, -284, -114, null], "900 K": [-535, -339, -160, null]}, "c": {"300 K": [-390, -200, -61, null], "600 K": [-480, -284, -114, null], "900 K": [-536, -340, -160, null]}}, "conductivity_over_relaxation_time_1e18_per_ohm_m_s": {"300 K": [0.062, 0.61, 5.7, null], "600 K": [0.059, 0.59, 5.5, null], "900 K": [0.056, 0.55, 5.2, null]}, "conductivity_over_relaxation_time_by_axis_1e18_per_ohm_m_s": {"a": {"300 K": [0.061, 0.61, 5.6, null], "600 K": [0.059, 0.58, 5.4, null], "900 K": [0.055, 0.55, 5.1, null]}, "c": {"300 K": [0.063, 0.62, 5.8, null], "600 K": [0.06, 0.6, 5.6, null], "900 K": [0.057, 0.56, 5.3, null]}}, "fermi_level_above_the_conduction_band_bottom_eV": {"300 K": [-0.05, 0.02, 0.17, null], "600 K": [-0.16, -0.03, 0.15, null], "900 K": [-0.29, -0.1, 0.12, null]}, "conductivity_mass_in_electron_masses": {"300 K": [0.46, 0.46, 0.49, null], "600 K": [0.48, 0.48, 0.51, null], "900 K": [0.51, 0.51, 0.54, null]}, "seebeck_mass_in_electron_masses": {"300 K": [0.44, 0.45, 0.45, null], "600 K": [0.45, 0.45, 0.46, null], "900 K": [0.46, 0.46, 0.48, null]}, "highest_power_factor_over_relaxation_time_1e10_W_per_m_K2_s": {"300 K": 2.7, "600 K": 9.0, "900 K": 20}, "doping_at_that_power_factor_per_cm3": {"300 K": 2e+19, "600 K": 7e+20, "900 K": 9e+20}, "seebeck_coefficient_at_that_power_factor_microvolt_per_K": {"300 K": -136, "600 K": -56, "900 K": -82}, "with_a_coefficient_of_at_least_100_microvolt_per_K": {"highest_power_factor_over_relaxation_time_1e10_W_per_m_K2_s": {"600 K": 7.3, "900 K": 14}, "doping_at_that_power_factor_per_cm3": {"600 K": 7e+19, "900 K": 3e+20}, "seebeck_coefficient_at_that_power_factor_microvolt_per_K": {"600 K": -140, "900 K": -101}}, "gap_of_these_bands_eV": 5.29}, "structure": {"cell": {"a": 6.113, "c": 14.745}, "sites": [["Ba", "6c", 0, 0, 0.2516], ["Sr", "3a", 0, 0, 0], ["Te", "3b", 0, 0, 0.5], ["O", "18f", 0.0399, 0.4721, 0.2422]], "relaxed_in": "r²SCAN", "starting_structure": "a calculated one from the Materials Project"}, "ground_state": {"method": "r²SCAN", "program": "dft", "energy_above_hull_meV_per_atom": 0, "magnetic_order": "none"}, "notes_on_the_results": {"notes": ["The bands are r²SCAN's, corrected by a fit to HSE06's own levels at 52 k-points. Near the edges the fit misses a point that is left out of it by about 2 meV, on average.", "The bands have a gap of 5.29 eV, against a gap of 4.27 eV in r²SCAN with spin–orbit coupling.", "Within 0.3 eV of their bottom, the conduction bands have minima at Γ (one valley).", "A null Seebeck coefficient at one doping is where the Fermi level would lie over 0.5 eV beyond the gap, which wasn't calculated.", "The highest power factor is sought among the dopings of 10¹⁷ to 10²¹ per cm³ that give the coefficient the carriers' own sign, and leave the Fermi level within 0.5 eV of the gap. At 600 and 900 K it is still rising at one of those limits. At 600 and 900 K its coefficient is under 100 μV/K in size, so the carriers' own conduction of heat would leave a poor thermoelectric."], "on_the_method": {"known_error": "In our only tests with gaps over 1 eV in r²SCAN, on three oxides and TiCoSb, whose gaps reach 2.2 eV, it fell short of all 14 measured coefficients, typically by a third."}}, "run_times": {"this_property": ["r²SCAN+SOC single point with band energies, 6 runs (10 atoms, 4×4×4 k-mesh): from 8 s (bands at 6 k-points) to 28 s (bands at 110 k-points) on 16 vCPUs (AMD EPYC), summing to 83 s.", "Gaussian-process model of a hybrid's correction to the bands, 3 runs: 2 to 3 s each on 4 vCPUs (AMD EPYC), summing to 7 s.", "HSE06+SOC single point with band energies, 2 runs (10 atoms, 3×3×3 k-mesh, light settings): 54 s (bands at 20 k-points) and 1.7 min (bands at 26 k-points) on 16 vCPUs (AMD EPYC).", "BoltzTraP2, band interpolation and Boltzmann transport (10 atoms, 10 bands, 265 irreducible k-points): 4 s on 4 vCPUs (AMD EPYC).", "BoltzTraP2, band interpolation and search for valleys (10 atoms, 10 bands, 265 irreducible k-points): 2 s on 4 vCPUs (AMD EPYC).", "Together these used 65 vCPU-minutes."]}}